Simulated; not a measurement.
{"material": "amorphous SiO₂/largely crystalline HfO₂ with an oxide layer of Zr, at 3.6×10¹⁴ cations/cm²", "family": "thinner and thicker dipole layers between amorphous silica and largely crystalline hafnia", "design": {"dopant": "Zr", "codopant": null, "share": 50, "cations": 4}, "added_cations_1e14_per_cm2": {"Zr": 3.63}, "method": "Learned potentials made this structure. NEP89 quenched the two films, and PET-MAD relaxed them, and then, with every mass set to 25 u, melted the middle of the stack at 5000 K, held it at 3200 K for 4.5 ps, cooled it to 1400 K in 9 ps and then to 100 K, and relaxed it. r²SCAN at 500 eV (PAW, Γ point, dipole correction) then relaxed it for up to 12 steps, towards 0.12 eV/Å. Atoms tagged 0 stayed where the potentials put them, and those tagged 2 moved as one body. The undoped stacks' and crystalline oxides' values were calculated beforehand in the DFT code, with the same PAW files. A threshold shift is the vacuum step of a blank, which is the same stack with a layer of HfO₂, less this stack's. The blank's layer has as many cations as this one. What HSE06 adds to the blank is taken from a blank with eight. No cell was tested for whether bonds still join the silica to the hafnia.", "check_against_measurements": "At this dose the method failed its check. With La, Al and Y, mean shifts from the blank were 0.165 V off, where predicting no shift gives 0.166, though the three came out in the measured order. From the stack with no layer, which wasn't the check's zero, they were 0.05 V off. The measured values were interpolated or scaled from other doses, and the other elements and quantities are unchecked at this one. No measured shift was compared for Zr.", "limits": "There is no silicon channel, gate metal or fixed charge, and the layer was put at the interface by hand. The potentials have no explicit long-range electrostatics. PET-MAD's energies favour large dipoles more than r²SCAN's do, so it probably exaggerates differences between layers. The slab's free faces can set its gap. The melt's height is fixed by an assumed volume for each oxide, which the added thickness mostly repeats.", "note": "This is one small glass. Its step scatters from glass to glass by 0.6 to 1.2 V, depending on the layer, so only the mean of many is a prediction. A state's shares are as the DFT code divides it among the atoms, and another division would give other shares.", "zero_of_the_shifts": "The blank only adds HfO₂ to HfO₂, which should shift nothing, yet its vacuum step lies 0.21 ± 0.05 V from that of the stack with no layer, for an unknown cause. So the zero of these shifts is unsure by about that much, and those from the blank were mostly more negative than the measured ones. This layer's mean shift is negative from the blank and positive from the stack with no layer, so the calculation doesn't show which way it moves a threshold.", "threshold_shift_of_all_cells_V": {"mean": -0.005, "standard_error": 0.066, "cells": 126, "mean_from_the_stack_with_no_layer": 0.207}, "r2SCAN": {"vacuum_step_hafnia_less_silica_eV": -1.952, "slab_gap_eV": 4.305, "highest_filled_state_shares": {"O": 0.96, "Si": 0.01, "Hf": 0.02, "Zr": 0.01}, "lowest_empty_state_shares": {"O": 0.39, "Si": 0.0, "Hf": 0.6, "Zr": 0.0}, "threshold_shift_V": 0.421, "largest_force_left_eV_per_angstrom": 0.09, "dopants": {"Zr": {"effective_coordination_number": 5.15, "oxygen_bond_angstrom": 2.077, "share_of_its_oxygens_on_Si": 0.43, "share_of_its_oxygens_on_Hf": 0.71}}, "Si_O_Si_bridges": 42, "oxygens_on_one_Si": 12, "O_O_bonds": 0}, "structure_from_the_learned_potentials": {"cell_angstrom": [10.5, 10.5, 28.0], "elements": "O O O O O O Si O Si Si Si O O O O O Si Si Si O O O O O O Si Si Si O O O Si O O O O Si O O O O Si O O O O Si Si O O Si Si O O Si O O O O O Si Si Si Si O O O Si O O O Si O O Hf O O Hf Hf Hf O O O Hf O O O O Hf O O O Hf O O Hf O O O O Hf O Hf O O Hf O O O O O O Hf Hf Hf O Hf Hf O O O Hf Hf O Hf O O O Hf O Hf O O O O O O O O Hf Hf O O Hf O O O O Zr O O Zr Zr O O Zr", "tags": "010001100100101110101101100111011110100001101111011100001100000110101010222211121121122122122121222111221222211122111111122211121211212121222211111111111111", "positions_angstrom": [[2.609, 7.785, 8.347], [5.251, 5.093, 12.611], [5.663, 5.964, 8.564], [4.306, 8.141, 6.398], [8.296, 1.01, 6.235], [8.938, 8.491, 11.268], [6.969, 0.558, 13.664], [8.242, 5.737, 7.559], [5.286, 4.387, 8.497], [9.206, 4.145, 11.807], [10.488, 8.053, 6.512], [6.395, 3.799, 7.488], [3.56, 5.469, 10.772], [2.153, 3.563, 5.778], [5.424, 3.869, 10.032], [1.253, 9.762, 9.552], [2.012, 5.85, 11.033], [8.825, 5.439, 6.072], [1.29, 8.182, 9.171], [3.838, 4.085, 7.835], [4.852, 0.904, 10.41], [1.798, 6.009, 12.619], [0.274, 1.742, 6.068], [3.965, 2.889, 11.897], [4.277, 8.507, 13.41], [6.728, 1.001, 6.565], [0.624, 3.317, 6.313], [3.326, 9.772, 13.752], [7.645, 6.814, 9.884], [9.68, 0.41, 10.75], [6.477, 1.127, 8.193], [5.828, 0.184, 9.352], [8.112, 3.387, 12.709], [7.104, 10.068, 10.172], [5.659, 1.097, 12.933], [6.797, 8.0, 7.583], [0.48, 3.478, 9.496], [1.538, 8.068, 5.994], [9.853, 0.628, 8.263], [2.889, 5.972, 6.323], [6.051, 10.086, 6.141], [0.972, 8.798, 15.364], [1.048, 1.963, 9.746], [4.785, 4.361, 5.419], [3.261, 0.333, 12.499], [1.286, 4.63, 10.252], [4.412, 1.324, 11.918], [0.267, 0.548, 9.588], [9.567, 6.902, 5.774], [9.527, 3.579, 10.301], [8.411, 10.015, 11.152], [8.085, 7.107, 11.414], [9.976, 4.324, 5.743], [4.895, 9.647, 8.463], [7.15, 6.618, 8.376], [6.222, 2.207, 5.581], [9.384, 7.423, 13.857], [1.384, 7.243, 10.467], [7.487, 4.775, 5.309], [0.604, 3.731, 7.867], [3.409, 4.463, 6.301], [5.507, 8.925, 7.144], [6.265, 3.812, 5.868], [4.574, 4.323, 11.368], [1.782, 9.244, 14.054], [0.049, 7.833, 8.164], [10.385, 1.734, 15.037], [2.859, 7.511, 6.763], [9.069, 5.809, 11.782], [9.984, 9.557, 6.163], [8.077, 0.141, 12.593], [9.77, 0.587, 6.656], [8.902, 3.645, 20.677], [1.909, 8.896, 20.683], [7.152, 10.309, 21.162], [3.652, 1.25, 22.691], [10.426, 7.707, 18.231], [0.213, 5.998, 13.778], [1.938, 3.272, 18.513], [5.404, 2.396, 22.265], [0.984, 7.165, 15.501], [8.37, 3.117, 16.532], [3.657, 8.941, 22.642], [8.142, 8.317, 15.048], [1.634, 9.61, 16.69], [1.905, 6.174, 20.874], [7.155, 6.5, 22.686], [6.854, 6.684, 15.218], [7.154, 5.059, 21.16], [1.904, 3.646, 20.679], [8.904, 5.524, 17.43], [5.407, 3.643, 20.678], [3.653, 10.308, 21.165], [7.862, 8.069, 17.152], [8.904, 8.894, 20.68], [6.981, 6.123, 17.212], [0.155, 6.5, 22.688], [5.402, 0.922, 20.876], [7.154, 1.251, 22.686], [10.467, 2.415, 18.245], [0.413, 5.925, 17.186], [2.041, 4.602, 16.972], [8.903, 2.397, 22.262], [3.655, 3.691, 22.636], [5.286, 7.187, 17.858], [1.906, 7.645, 22.266], [1.904, 0.923, 20.875], [0.153, 1.251, 22.689], [3.656, 6.498, 22.687], [3.696, 4.763, 19.006], [2.345, 7.043, 17.882], [5.495, 4.755, 16.994], [0.154, 10.31, 21.164], [3.654, 5.059, 21.16], [8.958, 9.157, 18.501], [8.732, 0.306, 17.315], [5.344, 3.423, 18.564], [3.736, 5.831, 17.047], [7.067, 4.921, 19.036], [3.582, 9.82, 18.777], [4.028, 6.318, 15.21], [5.405, 7.646, 22.262], [1.904, 2.396, 22.264], [0.153, 8.942, 22.64], [5.455, 9.007, 18.547], [5.694, 10.323, 17.125], [7.144, 2.356, 18.602], [8.904, 0.92, 20.874], [1.711, 8.743, 18.582], [5.402, 8.894, 20.677], [7.107, 1.426, 16.757], [7.166, 9.8, 19.176], [5.405, 6.171, 20.872], [0.277, 4.811, 18.988], [7.152, 8.942, 22.636], [2.021, 1.776, 17.007], [7.154, 3.693, 22.638], [3.715, 2.198, 18.776], [0.151, 3.693, 22.635], [0.154, 5.061, 21.161], [8.905, 7.646, 22.265], [8.905, 6.173, 20.874], [0.223, 10.16, 18.994], [8.844, 3.704, 18.471], [9.958, 9.373, 15.564], [3.742, 0.098, 15.101], [10.402, 4.08, 12.961], [10.259, 4.864, 15.389], [3.836, 0.853, 16.928], [6.864, 9.744, 14.626], [7.502, 1.686, 14.718], [9.163, 3.165, 14.556], [5.288, 6.775, 13.687], [5.232, 2.268, 16.71], [6.925, 7.346, 12.5], [0.185, 0.914, 16.768]]}, "structure_after_r2SCAN": {"cell_angstrom": [10.5, 10.5, 28.0], "elements": "O O O O O O Si O Si Si Si O O O O O Si Si Si O O O O O O Si Si Si O O O Si O O O O Si O O O O Si O O O O Si Si O O Si Si O O Si O O O O O Si Si Si Si O O O Si O O O Si O O Hf O O Hf Hf Hf O O O Hf O O O O Hf O O O Hf O O Hf O O O O Hf O Hf O O Hf O O O O O O Hf Hf Hf O Hf Hf O O O Hf Hf O Hf O O O Hf O Hf O O O O O O O O Hf Hf O O Hf O O O O Zr O O Zr Zr O O Zr", "tags": "010001100100101110101101100111011110100001101111011100001100000110101010222211121121122122122121222111221222211122111111122211121211212121222211111111111111", "positions_angstrom": [[2.609, 7.785, 8.347], [5.236, 5.046, 12.501], [5.663, 5.964, 8.564], [4.306, 8.141, 6.398], [8.296, 1.01, 6.235], [8.964, 8.462, 11.126], [6.794, 0.398, 13.517], [8.242, 5.737, 7.559], [5.286, 4.387, 8.497], [9.085, 4.048, 11.645], [10.488, 8.053, 6.512], [6.395, 3.799, 7.488], [3.516, 5.408, 10.693], [2.153, 3.563, 5.778], [5.422, 3.82, 10.007], [1.223, 9.748, 9.578], [1.979, 5.801, 10.986], [8.825, 5.439, 6.072], [1.286, 8.174, 9.174], [3.838, 4.085, 7.835], [4.752, 0.944, 10.28], [1.775, 5.88, 12.578], [0.274, 1.742, 6.068], [3.866, 2.854, 11.842], [4.093, 8.44, 13.091], [6.728, 1.001, 6.565], [0.624, 3.317, 6.313], [3.12, 9.675, 13.488], [7.595, 6.756, 9.91], [9.627, 0.428, 10.746], [6.477, 1.127, 8.193], [5.8, 0.196, 9.327], [7.932, 3.335, 12.5], [7.049, 10.06, 10.165], [5.509, 0.926, 12.752], [6.797, 8.0, 7.583], [0.434, 3.449, 9.462], [1.538, 8.068, 5.994], [9.853, 0.628, 8.263], [2.889, 5.972, 6.323], [6.051, 10.086, 6.141], [0.787, 8.64, 15.096], [1.022, 1.955, 9.77], [4.785, 4.361, 5.419], [3.066, 0.293, 12.279], [1.187, 4.614, 10.244], [4.26, 1.274, 11.782], [0.244, 0.54, 9.6], [9.567, 6.902, 5.774], [9.421, 3.543, 10.134], [8.386, 9.973, 11.089], [8.104, 7.103, 11.402], [9.976, 4.324, 5.743], [4.895, 9.647, 8.463], [7.15, 6.618, 8.376], [6.222, 2.207, 5.581], [9.382, 7.39, 13.61], [1.379, 7.217, 10.46], [7.487, 4.775, 5.309], [0.604, 3.731, 7.867], [3.409, 4.463, 6.301], [5.507, 8.925, 7.144], [6.265, 3.812, 5.868], [4.518, 4.255, 11.297], [1.587, 9.113, 13.781], [0.049, 7.833, 8.164], [10.168, 1.611, 14.814], [2.859, 7.511, 6.763], [9.034, 5.736, 11.735], [9.984, 9.557, 6.163], [8.009, -0.047, 12.576], [9.77, 0.587, 6.656], [8.704, 3.438, 20.388], [1.711, 8.689, 20.394], [6.955, 10.102, 20.873], [3.455, 1.043, 22.402], [10.254, 7.544, 17.96], [0.074, 5.842, 13.553], [1.732, 3.107, 18.214], [5.206, 2.19, 21.976], [0.846, 7.012, 15.28], [8.113, 3.012, 16.29], [3.46, 8.734, 22.353], [7.953, 8.142, 14.695], [1.485, 9.446, 16.413], [1.708, 5.967, 20.585], [6.957, 6.293, 22.397], [6.704, 6.503, 14.95], [6.956, 4.852, 20.872], [1.707, 3.439, 20.39], [8.717, 5.382, 17.24], [5.21, 3.436, 20.389], [3.456, 10.102, 20.876], [7.707, 7.888, 16.816], [8.706, 8.686, 20.391], [6.8, 5.947, 16.924], [-0.042, 6.293, 22.399], [5.205, 0.715, 20.587], [6.957, 1.044, 22.398], [10.262, 2.244, 17.967], [0.212, 5.774, 16.94], [1.852, 4.451, 16.676], [8.706, 2.19, 21.973], [3.458, 3.484, 22.347], [5.127, 7.007, 17.599], [1.709, 7.438, 21.977], [1.707, 0.716, 20.586], [-0.044, 1.044, 22.4], [3.458, 6.291, 22.398], [3.503, 4.588, 18.718], [2.189, 6.878, 17.664], [5.29, 4.594, 16.699], [-0.043, 10.103, 20.876], [3.457, 4.852, 20.871], [8.761, 8.976, 18.182], [8.533, 0.165, 17.068], [5.148, 3.255, 18.271], [3.543, 5.678, 16.788], [6.849, 4.73, 18.753], [3.384, 9.656, 18.527], [3.893, 6.324, 14.996], [5.207, 7.439, 21.973], [1.707, 2.189, 21.975], [-0.044, 8.735, 22.351], [5.244, 8.826, 18.279], [5.471, 10.17, 16.892], [6.938, 2.168, 18.344], [8.706, 0.714, 20.585], [1.528, 8.582, 18.3], [5.205, 8.687, 20.388], [6.889, 1.238, 16.518], [6.973, 9.58, 18.886], [5.207, 5.964, 20.583], [0.109, 4.623, 18.711], [6.954, 8.735, 22.348], [1.81, 1.618, 16.726], [6.957, 3.486, 22.349], [3.509, 2.027, 18.496], [-0.046, 3.486, 22.346], [-0.044, 4.854, 20.872], [8.707, 7.439, 21.976], [8.708, 5.966, 20.585], [0.025, 9.985, 18.701], [8.643, 3.526, 18.199], [9.784, 9.234, 15.364], [3.553, -0.041, 14.845], [10.284, 3.897, 12.768], [10.001, 4.765, 15.157], [3.625, 0.697, 16.682], [6.633, 9.623, 14.515], [7.305, 1.574, 14.51], [8.946, 3.041, 14.353], [5.122, 6.747, 13.504], [5.031, 2.104, 16.444], [6.978, 7.432, 12.531], [-0.009, 0.719, 16.502]]}, "run_times": ["melt and quench of 2 cells with the learned potential PET-MAD, 64 runs (156 atoms): 1,876 to 5,556 s each on 4 vCPUs (AMD EPYC, Intel Xeon).", "r²SCAN relaxation, 128 runs (156 atoms): 100 to 693 s each on 16 vCPUs (AMD EPYC, Intel Xeon).", "HSE06 single point, 4 runs (156 atoms): 367 to 879 s each on 16 vCPUs (AMD EPYC, Intel Xeon)."]}